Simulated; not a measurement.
{"formula": "AgAsSeO6", "space_group": "P312", "property": "elastic stiffness", "method": {"name": "r²SCAN, from the stresses under strains of about 1% with the atoms relaxed, at 0 K", "program": "dft", "known_error": "In our tests of r²SCAN on semiconductors and insulators without moments, the bulk modulus was typically 6% from the measured one (167 crystals), and the shear modulus 4%, mostly too high (57)."}, "notes": ["The constants are the independent ones, in Voigt's notation, with x along a and y in the plane of a and b.", "The first three moduli are a polycrystal's, as Hill's means of Reuss's and Voigt's bounds, and they give the sound speeds and the Debye temperature. The hydrostatic bulk modulus is a single crystal's, in the limit of zero pressure. The minimum conductivity is Cahill's estimate of what vibrations alone would carry in the same solid fully disordered, at high temperature, and isn't the crystal's.", "An elastically stable crystal can still have unstable vibrations.", "The remaining notes are on the crystal's structure and ground state.", "r²SCAN puts Cu's and Ag's filled d levels too high, so such a compound's gap is typically 0.8 to 1.5 eV too narrow, and can close."], "caution": "Some of these results are doubtful; see the notes after them.", "structure": {"cell": {"a": 4.823, "c": 5.36}, "sites": [["Ag", "1a", 0, 0, 0], ["As", "1d", "1/3", "2/3", 0.5], ["Se", "1f", "2/3", "1/3", 0.5], ["O", "6l", 0.38, 0.0044, 0.3081]], "relaxed_in": "r²SCAN", "starting_structure": "a calculated one from the Alexandria database"}, "values": {"bulk_modulus_GPa": 100, "shear_modulus_GPa": 36.8, "young_modulus_GPa": 98.4, "poisson_ratio": 0.34, "elastically_stable": true, "elastic_constants_GPa": {"C11": 277, "C12": 123, "C13": 49.5, "C33": 87.1, "C44": 13.4, "C15": 3.1}, "density_g_per_cm3": 5.5, "hydrostatic_bulk_modulus_GPa": 79.6, "bulk_modulus_bounds_GPa": [79.6, 120], "shear_modulus_bounds_GPa": [24.9, 48.7], "universal_anisotropy_index": 5.3, "bulk_over_shear_modulus": 2.72, "young_moduli_along_x_y_z_GPa": [211, 211, 74.8], "linear_compressibilities_along_x_y_z_per_TPa": [1.26, 1.26, 10.1], "longitudinal_sound_speed_km_per_s": 5.21, "transverse_sound_speed_km_per_s": 2.59, "mean_sound_speed_km_per_s": 2.9, "debye_temperature_K": 378, "minimum_lattice_thermal_conductivity_W_per_m_K": 1.1}, "ground_state": {"method": "r²SCAN", "program": "dft", "energy_above_hull_meV_per_atom": 42, "magnetic_order": "none"}, "notes_on_the_results": {"notes": ["The crystal is so anisotropic that its polycrystal's moduli are only a rough guide."]}, "run_times": {"this_property": ["r²SCAN relaxation in a fixed cell for the elastic constants, 5 runs (9 atoms, 648 k-points): from 11 s (2 steps) to 33 s (6 steps) on 16 vCPUs (AMD EPYC), summing to 2.2 min."]}}